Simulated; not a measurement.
{"formula": "C16H12Cl2O2S", "space_group": "P-1", "property": "electric field gradients and quadrupole couplings", "method": {"name": "r²SCAN+rVV10", "program": "dft", "known_error": "In our tests on 74 crystals, 83 quadrupole couplings of various elements lay typically 10% from the measured ones, and within 25% four times in five, though small ones can be far off."}, "notes": ["The gradients are for atoms at rest. Vzz is the tensor's principal value of largest size. A coupling is the size of eQVzz/h, for the isotope's tabulated quadrupole moment Q (Stone, IAEA, INDC(NDS)-0833, 2021). A site's number counts its element's sites in the structure's order.", "Our tests had no ²H. Where water or a CH₃, NH₃ or NH₄ group turns, a measured coupling is an average, and can be far smaller.", "The remaining notes are on the crystal's structure and ground state.", "In a crystal of molecules, the gap in r²SCAN+rVV10 was typically 35 to 45% narrower than by G₀W₀ in our tests."], "caution": "Some of these results are doubtful; see the notes after them.", "structure": {"cell": {"a": 7.31, "b": 9.727, "c": 11.025, "alpha": 71.9, "beta": 86.11, "gamma": 69.44}, "sites": [["C", "2i", 0.0103, 0.4606, 0.3263], ["C", "2i", 0.0133, 0.6574, 0.8455], ["C", "2i", 0.0249, 0.2132, 0.1133], ["C", "2i", 0.0389, 0.3271, 0.2785], ["C", "2i", 0.1134, 0.0631, 0.1909], ["C", "2i", 0.127, 0.1764, 0.355], ["C", "2i", 0.1641, 0.0456, 0.3164], ["C", "2i", 0.2493, 0.9177, 0.4284], ["C", "2i", 0.2611, 0.9775, 0.5243], ["C", "2i", 0.2881, 1.0026, 0.7374], ["C", "2i", 0.3346, 0.9107, 0.6557], ["C", "2i", 0.3601, 0.9412, 0.8629], ["C", "2i", 0.4517, 0.7549, 0.7045], ["C", "2i", 0.4584, 0.3127, 0.6219], ["C", "2i", 0.4794, 0.3085, 0.1692], ["C", "2i", 0.4755, 0.7862, 0.9082], ["H", "2i", 0.0357, 0.5622, 0.5753], ["H", "2i", 0.0855, 0.5434, 0.9108], ["H", "2i", 0.0966, 0.4343, 0.7341], ["H", "2i", 0.1459, 0.4846, 0.3253], ["H", "2i", 0.1366, 0.9652, 0.1574], ["H", "2i", 0.1898, 0.1212, 0.703], ["H", "2i", 0.3233, 1.012, 0.9261], ["H", "2i", 0.3588, 0.3081, 0.5551], ["H", "2i", 0.3893, 0.4292, 0.1319], ["H", "2i", 0.4113, 0.4274, 0.6331], ["H", "2i", 0.4687, 0.2248, 0.7135], ["H", "2i", 0.492, 0.6813, 0.6436], ["O", "2i", 0.1728, 0.717, 0.3448], ["O", "2i", 0.1887, 0.1356, 0.4797], ["S", "2i", 0.3013, 0.7222, 0.4417], ["Cl", "2i", 0.0472, 0.7559, 0.0434], ["Cl", "2i", 0.438, 0.2913, 0.9339]], "relaxed_in": "r²SCAN+rVV10", "starting_structure": "a measured one from the Crystallography Open Database"}, "values": {"sites": {"C1": {"Vzz_1e21_V_per_m2": 0.95, "asymmetry": 0.06}, "C2": {"Vzz_1e21_V_per_m2": 2.02, "asymmetry": 0.25}, "C3": {"Vzz_1e21_V_per_m2": -3.35, "asymmetry": 0.83}, "C4": {"Vzz_1e21_V_per_m2": 2.43, "asymmetry": 0.21}, "C5": {"Vzz_1e21_V_per_m2": 1.96, "asymmetry": 0.39}, "C6": {"Vzz_1e21_V_per_m2": -3.38, "asymmetry": 0.87}, "C7": {"Vzz_1e21_V_per_m2": 1.88, "asymmetry": 0.66}, "C8": {"Vzz_1e21_V_per_m2": 1.05, "asymmetry": 0.54}, "C9": {"Vzz_1e21_V_per_m2": -3.26, "asymmetry": 0.67}, "C10": {"Vzz_1e21_V_per_m2": 3.05, "asymmetry": 0.19}, "C11": {"Vzz_1e21_V_per_m2": 1.95, "asymmetry": 0.76}, "C12": {"Vzz_1e21_V_per_m2": 2.57, "asymmetry": 0.26}, "C13": {"Vzz_1e21_V_per_m2": 2.66, "asymmetry": 0.16}, "C14": {"Vzz_1e21_V_per_m2": 1.95, "asymmetry": 0.16}, "C15": {"Vzz_1e21_V_per_m2": 2.52, "asymmetry": 0.21}, "C16": {"Vzz_1e21_V_per_m2": -3.66, "asymmetry": 0.63}, "H1": {"Vzz_1e21_V_per_m2": 2.76, "asymmetry": 0.03, "isotope": "2H", "quadrupole_coupling_size_MHz": 0.19, "highest_NQR_line_MHz": 0.144}, "H2": {"Vzz_1e21_V_per_m2": 2.87, "asymmetry": 0.08, "isotope": "2H", "quadrupole_coupling_size_MHz": 0.198, "highest_NQR_line_MHz": 0.153}, "H3": {"Vzz_1e21_V_per_m2": 2.84, "asymmetry": 0.04, "isotope": "2H", "quadrupole_coupling_size_MHz": 0.196, "highest_NQR_line_MHz": 0.149}, "H4": {"Vzz_1e21_V_per_m2": 2.76, "asymmetry": 0.01, "isotope": "2H", "quadrupole_coupling_size_MHz": 0.191, "highest_NQR_line_MHz": 0.144}, "H5": {"Vzz_1e21_V_per_m2": 2.87, "asymmetry": 0.07, "isotope": "2H", "quadrupole_coupling_size_MHz": 0.199, "highest_NQR_line_MHz": 0.152}, "H6": {"Vzz_1e21_V_per_m2": 2.79, "asymmetry": 0.07, "isotope": "2H", "quadrupole_coupling_size_MHz": 0.193, "highest_NQR_line_MHz": 0.148}, "H7": {"Vzz_1e21_V_per_m2": 2.86, "asymmetry": 0.07, "isotope": "2H", "quadrupole_coupling_size_MHz": 0.198, "highest_NQR_line_MHz": 0.152}, "H8": {"Vzz_1e21_V_per_m2": 2.76, "asymmetry": 0.04, "isotope": "2H", "quadrupole_coupling_size_MHz": 0.19, "highest_NQR_line_MHz": 0.145}, "H9": {"Vzz_1e21_V_per_m2": 2.84, "asymmetry": 0.07, "isotope": "2H", "quadrupole_coupling_size_MHz": 0.197, "highest_NQR_line_MHz": 0.151}, "H10": {"Vzz_1e21_V_per_m2": 2.76, "asymmetry": 0.04, "isotope": "2H", "quadrupole_coupling_size_MHz": 0.191, "highest_NQR_line_MHz": 0.145}, "H11": {"Vzz_1e21_V_per_m2": 2.78, "asymmetry": 0.03, "isotope": "2H", "quadrupole_coupling_size_MHz": 0.192, "highest_NQR_line_MHz": 0.145}, "H12": {"Vzz_1e21_V_per_m2": 2.93, "asymmetry": 0.09, "isotope": "2H", "quadrupole_coupling_size_MHz": 0.202, "highest_NQR_line_MHz": 0.156}, "O1": {"Vzz_1e21_V_per_m2": 16.3, "asymmetry": 0.29, "isotope": "17O", "quadrupole_coupling_size_MHz": 10.1, "highest_NQR_line_MHz": 2.98}, "O2": {"Vzz_1e21_V_per_m2": 14.4, "asymmetry": 0.33, "isotope": "17O", "quadrupole_coupling_size_MHz": 8.91, "highest_NQR_line_MHz": 2.62}, "S": {"Vzz_1e21_V_per_m2": -19.4, "asymmetry": 0.18, "isotope": "33S", "quadrupole_coupling_size_MHz": 32.6, "highest_NQR_line_MHz": 16.4}, "Cl1": {"Vzz_1e21_V_per_m2": 34.9, "asymmetry": 0.08, "Vzz_axis": "towards a neighbouring C", "isotope": "35Cl", "quadrupole_coupling_size_MHz": 69.0, "highest_NQR_line_MHz": 34.5}, "Cl2": {"Vzz_1e21_V_per_m2": 34.3, "asymmetry": 0.11, "Vzz_axis": "towards a neighbouring C", "isotope": "35Cl", "quadrupole_coupling_size_MHz": 67.8, "highest_NQR_line_MHz": 34.0}}}, "ground_state": {"method": "r²SCAN+rVV10", "program": "dft", "energy_above_hull_meV_per_atom": 238, "magnetic_order": "none"}, "notes_on_the_results": {"notes": ["By Löwdin's projections, Cl1's p orbital along the axis of Vzz holds 1.27 electrons, and the two across it 1.94 each on average; Cl2's p orbital along the axis of Vzz holds 1.28 electrons, and the two across it 1.93 each on average. These counts move charge from anions to cations, so they compare only between sites with like neighbours, and to about 0.03 electron. In our tests such counts followed large changes of a gradient, but not always those of about 10%.", "Where the asymmetry is near 1, Vzz's sign and axis say little.", "The remaining notes are on the crystal's structure and ground state.", "Its volume ends 6% smaller than in the measured structure from which it began. The calculation leaves out thermal and zero-point expansion."]}, "run_times": {"this_property": ["r²SCAN+rVV10 single point with electric field gradients (66 atoms, 60 k-points): 47 s on 16 vCPUs (Intel Xeon).", "r²SCAN+rVV10 single point (66 atoms, 60 k-points): 79 s on 16 vCPUs (Intel Xeon).", "Together these used 34 vCPU-minutes."]}}